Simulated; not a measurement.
{"formula": "Sc6IrO12", "space_group": "R-3", "property": "magnetic ordering temperature, exchange couplings and magnons", "method": {"name": "r²SCAN fit to collinear orders' energies, with a classical Monte Carlo", "program": "The DFT code and UppASD 6.0.2", "known_error": "On insulators in our tests, it came within a quarter of the measured ordering temperature for 8 of 17, and was mostly too high."}, "notes": ["These values belong to the calculated collinear order, which may well not be the real one, and another order would have others.", "The couplings are from the energies of collinear orders, with the relaxed crystal held. 6 runs were made, in cells of up to 38 atoms. The k-meshes have 48 to 60 points.", "They are fitted to E = −Σ J e·e over pairs of unit vectors, so a positive J favours parallel spins. There are 3 couplings, out to 8.7 Å, which take in those of longer bonds. They have as many terms as there are energies, so nothing tests the fit.", "The model leaves out anisotropy, which can hold a collinear order against a small gain.", "The Curie–Weiss temperature is much rougher than an ordering temperature, and can have the wrong sign where couplings compete.", "A coupling's neighbours are the number of such pairs that an atom of its first site has, on average.", "With the same couplings, quantum spins S would have mean-field and Curie–Weiss temperatures (S + 1)/S times as large as these classical ones.", "The values leave out spin–orbit coupling.", "The remaining notes are on the crystal's structure and ground state.", "With spin–orbit coupling a gap in r²SCAN is usually too narrow, so it needn't be nearer the real one than the gap without.", "The magnetic orders were compared without spin–orbit coupling, which is strong on Ir, and can change which is lowest.", "r²SCAN can choose the wrong magnetic order, or give one to a crystal that really has none."], "caution": "Some of these results are doubtful; see the notes after them.", "values": {"neel_temperature_K": null, "mean_field_temperature_K": null, "curie_weiss_temperature_K": -27, "model_keeps_the_order": false, "magnon_bandwidth_meV": null, "mean_spins_with_what_they_induce_μB": {"Ir": 3.0}, "chief_couplings": [{"pair": "Ir–Ir", "distance_Å": 6.07, "neighbours": 6, "spins": "33% opposed", "J_meV": -0.38}, {"pair": "Ir–Ir", "distance_Å": 7.89, "neighbours": 6, "spins": "67% opposed", "J_meV": -0.53}, {"pair": "Ir–Ir", "distance_Å": 8.72, "neighbours": 2, "spins": "opposed", "J_meV": -0.8}]}, "structure": {"cell": {"a": 9.237, "c": 8.721}, "sites": [["Sc", "18f", 0.0343, 0.2498, 0.64], ["Ir", "3a", 0, 0, 0], ["O", "18f", 0.0271, 0.188, 0.8815], ["O", "18f", 0.0252, 0.2177, 0.3953]], "relaxed_in": "r²SCAN", "starting_structure": "a calculated one from the Alexandria database"}, "ground_state": {"method": "r²SCAN", "program": "dft", "energy_above_hull_meV_per_atom": 4, "magnetic_order": "antiferromagnetic"}, "notes_on_the_results": {"notes": ["All of one atom's couplings add up to: Ir +1.89 meV. In such a sum each counts as positive where it favours this order. In the model, parallel spins lie 4.5 meV per spin above this order, with the structure held.", "Cooled in UppASD, the model ends in a spiral or canted state, 0.74 meV per spin below this order. That gain is 44.1% of the cooled state's energy. In that state the Ir–Ir pairs at 6.07 Å that are parallel in this order have a mean cosine of +0.17, and the Ir–Ir pairs at 7.89 Å that are parallel in this order have a mean cosine of −0.94.", "In a classical Monte Carlo (UppASD) the cooled state orders at 8.5 K, against 13 K in mean field. Since that state isn't the collinear order that was calculated, neither of its temperatures is given as a value. The order's stiffness depends on distant couplings, which stand in for all longer ones, so the Monte Carlo's figure is rough.", "The remaining notes are on the crystal's structure and ground state.", "The ground state's band edges weren't searched for again with spin–orbit coupling, so its gap with that may be too wide.", "Without a U, the gap in r²SCAN of a compound with moments on an open d shell can be several times too narrow."]}, "run_times": {"this_property": ["r²SCAN single point, 6 runs (38 atoms, spin-polarised): from 17 s (50 k-points) to 46 s (60 k-points) on 16 vCPUs (AMD EPYC), summing to 2.6 min.", "UppASD, classical Heisenberg Monte Carlo temperature scan with the model's ground state (2 spins and 14 couplings per cell, supercells of some thousands of spins): 52 s on 16 vCPUs (AMD EPYC).", "Together these used 55 vCPU-minutes."]}}